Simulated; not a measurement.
{"material": "amorphous Zn₇₅Sn₂₅ oxide", "nominal_atomic_percent": {"O": 55.56, "Sn": 11.11, "Zn": 33.33}, "how_its_cells_were_made": "The learned potential PET-MAD-S 1.6 cooled 6 melts of about 99 atoms (starting temperature 3200 to 3600 K) at 74 to 240 K/ps, with its pressure corrected to DFT's, to 45% of their starting temperature, and then to 300 K in a few ps. VASP, in r²SCAN+rVV10 without spin, then relaxed each glass's atoms and volume at 0 K. Springs kept the hot anions from pairing. So fast a quench leaves more disorder than a real glass has, and the composition may really crystallise or unmix.", "cell": "Number 4 of 6. One cell's values scatter about the glass's.", "atoms_in_the_cell": {"O": 55, "Sn": 11, "Zn": 33}, "structure": {"method": "A learned potential's quench, last relaxed in r²SCAN+rVV10 by our DFT code.", "cubic_cell_side_angstrom": 10.834, "positions_angstrom": {"O": [[3.79, 5.92, 10.32], [7.6, 1.24, 2.11], [4.66, 1.1, 0.96], [2.51, 8.44, 9.6], [0.74, 9.44, 0.9], [8.81, 6.97, 1.15], [2.87, 3.19, 0.33], [6.26, 7.03, 0.25], [3.72, 8.34, 1.61], [3.33, 2.19, 5.75], [6.58, 9.45, 2.69], [8.38, 9.67, 0.46], [6.19, 2.41, 5.75], [4.32, 5.42, 5.82], [1.92, 6.55, 7.18], [6.56, 4.18, 8.39], [0.85, 2.97, 4.01], [7.27, 1.31, 9.95], [7.14, 5.09, 5.8], [9.0, 2.86, 0.4], [2.48, 0.28, 9.54], [2.28, 0.55, 2.13], [8.79, 4.94, 9.62], [8.65, 1.73, 7.47], [8.26, 7.23, 4.06], [1.15, 5.3, 10.13], [5.1, 3.26, 3.29], [5.03, 9.55, 10.14], [7.81, 9.56, 7.74], [2.79, 5.33, 2.59], [0.42, 2.89, 9.3], [5.34, 6.25, 3.17], [2.52, 7.47, 4.69], [0.48, 2.22, 6.51], [10.13, 1.11, 1.98], [1.04, 10.67, 4.57], [4.71, 10.83, 3.85], [4.7, 7.79, 8.21], [5.59, 8.05, 5.71], [10.58, 8.12, 9.41], [5.12, 0.47, 8.19], [3.03, 9.33, 6.72], [9.9, 9.25, 3.02], [8.8, 2.75, 4.51], [0.46, 10.41, 7.78], [7.94, 6.99, 8.18], [10.66, 5.51, 4.31], [9.96, 4.74, 6.95], [5.91, 4.04, 0.37], [3.88, 3.54, 8.34], [10.23, 0.44, 9.9], [7.88, 10.38, 4.95], [10.51, 4.76, 1.72], [7.79, 4.56, 2.71], [10.46, 8.26, 6.15]], "Sn": [[8.78, 0.78, 0.42], [0.55, 10.58, 2.64], [9.21, 5.96, 2.87], [0.88, 9.8, 9.75], [10.5, 1.42, 8.11], [10.39, 3.61, 5.39], [10.37, 4.2, 10.59], [3.66, 7.29, 6.39], [8.14, 5.1, 7.56], [3.78, 9.76, 8.51], [4.35, 7.75, 10.62]], "Zn": [[4.15, 4.79, 4.01], [2.69, 1.27, 0.39], [6.49, 8.23, 7.53], [7.89, 1.34, 5.67], [5.51, 0.59, 10.21], [4.59, 3.02, 1.42], [7.32, 0.45, 8.18], [3.52, 7.16, 3.09], [5.4, 4.09, 6.71], [7.98, 6.68, 10.14], [6.2, 5.43, 1.67], [4.73, 1.77, 4.56], [2.55, 5.1, 0.71], [6.51, 6.62, 4.7], [3.64, 10.07, 2.39], [8.32, 10.45, 3.02], [5.88, 0.45, 2.3], [9.92, 8.51, 0.91], [2.21, 3.62, 9.2], [4.94, 4.57, 9.57], [1.74, 1.54, 5.06], [6.94, 3.69, 4.33], [1.17, 4.52, 3.03], [0.78, 6.75, 5.6], [7.37, 3.32, 10.12], [4.11, 1.87, 7.39], [9.16, 8.78, 4.86], [1.16, 9.56, 6.13], [7.12, 8.39, 1.3], [6.03, 9.56, 4.6], [9.44, 8.54, 7.87], [8.94, 2.75, 2.5], [1.3, 6.88, 8.95]]}}, "density": {"method": "The volume that VASP's r²SCAN+rVV10 gave after the learned potential's quench.", "known_error": "It was 4% from the measured density (root mean square) in 45 oxide glasses and dense films.", "g_per_cm3": 5.67}, "thermal_conductivity": {"method": "Calculated by the harmonic theory of Allen and Feldman, in r²SCAN+rVV10 without spin, by our plane-wave PAW DFT code. That relaxed the cell's atoms again at its volume, to 0.003 eV/Å, and found its force constants by perturbation theory, at 500 eV and Γ. They were interpolated to 4×4×4 wavevectors, with the long-ranged forces of the Born charges. A mode's diffusivity sums its couplings to the others by the heat flux, and we gave that sum's delta function a Gaussian's standard deviation of 0.95 meV, which is four spacings of the lower half of the modes. The modes have Bose–Einstein statistics, and the structure is frozen at every temperature. Anharmonicity, the long free paths of sound waves, any electrons' heat and a film's interfaces are left out.", "known_error": "It usually reads low, and it failed its check on films. For about 55 bulk oxide glasses at room temperature, it gave a median 0.8 of the measured value, and 0.65 to 1.1 for eight in ten. About a quarter of those were measured as diffusivities, which we multiplied by our own heat capacities. For 19 oxide and nitride films the median was 0.8 too, but that range was 0.5 to 1.6, and it predicted the changes between one laboratory's films no better than assuming none. In–Zn and In–Ga–Zn oxides read 0.45 to 0.75, and no oxide of Hf or Zr could be checked. Other temperatures are nearly unchecked, and the cold values can be much lower still, as Si₃N₄'s was at 100 K.", "at_300_k_w_per_m_k": 0.711, "along_x_y_and_z_at_300_k_w_per_m_k": [0.695, 0.676, 0.761], "by_temperature_w_per_m_k": {"100 K": 0.424, "150 K": 0.54, "200 K": 0.619, "250 K": 0.673, "300 K": 0.711, "400 K": 0.757, "500 K": 0.781, "600 K": 0.796}}, "dielectric_response": {"method": "Perturbation theory in r²SCAN+rVV10 by our DFT code, on a shifted 2×2×2 mesh, with the ions' part from the harmonic modes at Γ. One soft mode can dominate that part in a cell.", "known_error": "These weren't themselves checked against measurements. In 356 oxide cells both constants were a median 2% above those of a method in VASP, whose static constant erred by about 25% against measured oxides. That one was 1.6 to 1.8 times too high for five of nine films with much La or Zr, and only 0.4 to 0.6 of the four highest measured constants, those of Nb₂O₅, SrTa₂O₆, LaLuO₃ and a bismuth borate.", "electronic_dielectric_constant": 4.17, "static_dielectric_constant": 13.0, "mean_born_charges_e": {"O": -2.02, "Sn": 3.82, "Zn": 2.1}}, "notes_on_the_results": {"remarks": ["3 of the 6 melts showed Bragg peaks at first, and ended amorphous only when cooled again, faster."]}, "run_times": ["r²SCAN+rVV10 relaxation, perturbation theory with a field and Allen–Feldman sums in our DFT code (99 atoms): 678 s on 16 vCPUs (AMD EPYC)."]}